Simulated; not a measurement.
{"title": "H• breaking the last Ge–Ge back bond of (*Ge)GeH₃, on Ge(110), with one H on each top Ge atom (after 2 H₂)", "sort": "a radical's attack on the last back bond", "process": "chemical etching, by neutral molecules or atoms in a vacuum, with no ions, light or solvent", "equation": "(*Ge)GeH₃ + H(g) → *Ge• + GeH₄(g)", "notation": "A star marks an atom that is bound to the rest of the solid, a dot a dangling bond, and (g) one molecule or atom in the gas.", "surface": "Ge(110), with one H on each top Ge atom. The surface had already been through (*Ge)(*GeH)₂GeH + H₂(g) → (*Ge)(*GeH)GeH₂ + *GeH₂. Then came (*Ge)(*GeH)GeH₂ + H₂(g) → (*Ge)GeH₃ + *GeH₂. Each earlier step gave the lowest such product that a search found, whatever its barrier.", "molecules": ["H, hydrogen atom"], "series": [{"series": "A radical breaks one of a surface atom's bonds (the etchant: H; the atom's end groups: H₃; the atom's bonds to the solid: 1; the atom that the radical attacks: the reacting one; the earlier steps: 2 × H₂; the kind of bond: one to the solid)", "what_changes": "the surface and its site", "here": "Ge(110), with one H on each top Ge atom; site 1; (*Ge)GeH₃; bond to *Ge (a back bond)"}, {"series": "A radical breaks one of a surface atom's bonds (the etchant: H; the surface: Ge(110), with one H on each top Ge atom; the site: 1; the atom's end groups at first: H; the atom that the radical attacks: the reacting one; the kind of bond: one to the solid; the earlier steps' gas: H₂)", "what_changes": "the number of earlier steps on that atom, and where an atom has unlike bonds the one that breaks", "here": "2, (*Ge)GeH₃, bond to *Ge (a back bond)"}], "method": {"slab": "The slab was cut from the bulk crystal, with 5 atomic layers and an H-capped back. The lowest layer and its H are held. For this record DFT relaxed all but the 24 held atoms of the slab's 88 (Ge₆₀H₂₈), in a periodic cell of 12.00 by 11.31 Å at 90° (1.36 nm²) that is 25 Å high.", "dft": "Plane-wave PAW DFT, with a cutoff of 510 eV (around which the plane waves fade out), a 2×2 mesh of k-points shifted from Γ by 0.5 and 0.5 of a step, Gaussian smearing of 0.01 eV and a dipole correction. Each gas is one molecule in a box, at the same cutoff. Structures were converged on r²SCAN+rVV10's own forces, to 0.03 eV/Å unless a doubt says otherwise, by our optimiser, in which a learned potential only chooses the next point. Each energy is then a single point with a search for lower electronic states, magnetic ones included. The values in HSE06-D3(BJ), rev-vdW-DF2 and RPBE are such single points on r²SCAN+rVV10's structures, and not those methods' own minima or saddles. RPBE has no dispersion term, so can put a state that dispersion binds, as it does a large adsorbed molecule, far too high.", "search": "Paths were searched with the potential PET-MAD (PET-MAD-S 1.6, learned from r²SCAN without spin), with D3(BJ) added. From 1 choice of reacting atoms it relaxed 80 poses with the bonds half made, tried to climb from 1 of them to saddles, and drove the bonds from 10 other starts, and found 10 paths, repeats included. One of the lowest paths was then tried in DFT. A lower path, or another reaction altogether, may exist. Any barrier between the gas and the path's start wasn't searched for in DFT. Beside those counts, a second search from 22 new starts, with another learned potential, offered DFT one further path. Paths that begin after some other reaction were refused. The lowest product was also sought by a second search, from new starts.", "zero_point_terms": "They are harmonic, from the vibrations of 9 atoms at and around the reacting bonds, with all the others held.", "warnings": "The optimiser's points go through the program's interface for dynamics, which can warn of a trajectory's energy whenever the search jumps to an unrelated structure. A real change of electronic state at a given structure shows against its single point, and is then listed as a doubt."}, "known_errors": ["For five abstractions of H from silanes and germane by H or Br atoms in the gas, whose measured activation energies are 0.03 to 0.22 eV, r²SCAN+rVV10 and HSE06-D3(BJ) gave no barrier, and CCSD(T) on r²SCAN+rVV10's paths was 67% too low, so all missed our mark. The highest step of one atom's removal didn't predict the measured activation energies of eight whole etches of Si and SiO₂, and missed our mark. Three of those, all by halogens or their atoms, had a stage for which no path to a stable product was found, and the other five were off by 0.8 eV on average (about 80%).", "In a random 44 steps with a whole barrier, a harder search from another seed moved that by a mean 0.04 eV (3%), and lowered no highest saddle by over 0.05 eV, but in two it found only a barrier 0.3 or 0.5 eV (5 or 48%) higher. Of eight with a partial or stray path, it lowered one by 1.05 eV (75% of those barriers' mean). Of 11 with no barrier, it gave a saddle in one. ", "Energies are electronic ones, extrapolated to no smearing, with no zero-point, thermal or entropy terms and no spin–orbit coupling. They hold for this slab and coverage, and the slab's size wasn't varied for this case.", "A surface that earlier steps prepared may not be in its lowest form. ", "The earlier steps leave the group in a pit, where its neighbours' new atoms can press on it, and its leaving relieves that strain. "], "doubts": ["Semilocal DFT spreads an unpaired electron too widely, which usually lowers a radical's barriers, and can remove them."], "reacting_bonds": {"mechanism_searched": "The radical binds to the reacting Ge atom, and the bond parts. An attack on the bond's other atom is another step.", "site_and_mechanism": "directly", "bonds_to_form": ["Ge49–H89"], "bonds_to_break": ["Ge49–Ge45"]}, "outcome": "No barrier was found along this path. DFT followed it downhill to the reacted state. It starts 0.05 eV below the reactants apart, with the gas's nearest atom 2.9 Å from one of the surface's. The step's largest rise is from the path's end to the products apart.", "values": [{"quantity": "barrier from the path's start to its end", "definition": "No saddle was found, in r²SCAN+rVV10. The other methods didn't test that.", "eV": {"r²SCAN+rVV10": 0.0}}, {"quantity": "largest rise", "definition": "Each method's own largest rise from one state to a later one, between the reactants and the products, among the states that it calculated. In r²SCAN+rVV10 it's from the path's end to the products apart.", "eV": {"r²SCAN+rVV10": 0.25, "HSE06-D3(BJ)": 0.37, "rev-vdW-DF2": 0.23, "RPBE": 0.0}, "agreement": "The slab's 3 methods with dispersion span 0.14 eV, or 56% of r²SCAN+rVV10's value.", "zero_point_term_to_add_eV": {"r²SCAN+rVV10": -0.03}}, {"quantity": "reaction energy", "definition": "The energy of the products apart less that of the reactants apart. It's negative where the step releases energy. The surface after was relaxed from this path's end, and may not be in its lowest form.", "eV": {"r²SCAN+rVV10": -1.87, "HSE06-D3(BJ)": -1.62, "rev-vdW-DF2": -2.12, "RPBE": -2.72}, "agreement": "The slab's 3 methods with dispersion agree on the sign, and span 0.50 eV, or 27% of r²SCAN+rVV10's value. RPBE, without dispersion, has the same sign as r²SCAN+rVV10.", "zero_point_term_to_add_eV": {"r²SCAN+rVV10": 0.15}}, {"quantity": "reaction energy before anything leaves", "definition": "The energy of the path's end less that of the reactants apart.", "eV": {"r²SCAN+rVV10": -2.12, "HSE06-D3(BJ)": -1.99, "rev-vdW-DF2": -2.35, "RPBE": -2.5}, "agreement": "The slab's 3 methods with dispersion agree on the sign, and span 0.36 eV, or 17% of r²SCAN+rVV10's value. RPBE, without dispersion, has the same sign as r²SCAN+rVV10.", "zero_point_term_to_add_eV": {"r²SCAN+rVV10": 0.17}}, {"quantity": "desorption energy of what leaves", "definition": "The energy of the products apart less that of the path's end. It includes the surface's relaxation afterwards, and no barrier to it was searched for.", "eV": {"r²SCAN+rVV10": 0.25, "HSE06-D3(BJ)": 0.37, "rev-vdW-DF2": 0.23, "RPBE": -0.23}, "agreement": "The slab's 3 methods with dispersion agree on the sign, and span 0.14 eV, or 56% of r²SCAN+rVV10's value. RPBE, without dispersion, has the opposite sign to r²SCAN+rVV10.", "zero_point_term_to_add_eV": {"r²SCAN+rVV10": -0.03}}], "notes": ["A separate search over sites and conformers found no product of this equation alone that lies more than 0.05 eV below this path's."], "states": {"about": "All of these are r²SCAN+rVV10's, unless a key names another method. An atom's number is its place in the cell, and a bonded neighbour is any atom within about 1.3 times the sum of the covalent radii, which at a saddle can be a mere contact. Energies count from the surface before the step, with any arriving gas far away. Stiff vibrations are the harmonic ones above 1300 cm⁻¹, of the atoms around the reacting bonds alone. Bader's charges are left out where their basins were doubtful, and on a slab with covalent bonds between like atoms, where their signs can mislead. Löwdin's are on another scale, and are too positive by the electrons that their orbitals miss, as their mean shows. Atoms' moments are Hirshfeld's. A slab's gap and edges are those of the whole thin slab at its k-points, surface states and underside included, so they aren't the material's own. Those points omit Γ, so they can overstate even the slab's gap, and serve only to compare states. Where a molecule has no bound empty level, its LUMO is a state of its box. The dipole is the whole cell's, and is positive where its positive end is on top.", "in_order": [{"state": "the surface before the step", "is": "a minimum", "lengths_Å": {"Ge49–Ge45": 2.45}, "stiff_vibrations_per_cm": [2138, 2151, 2168], "bonded_neighbours_Å": {"Ge45": "Ge49 2.45, Ge39 2.45, Ge37 2.45, Ge28 2.49", "Ge49": "H87 1.52, H85 1.52, H73 1.52, Ge45 2.45"}, "loewdin_charges_e": {"Ge45": -0.01, "Ge49": 0.27, "mean of all atoms": 0.03}, "gap_eV": {"r²SCAN+rVV10": 2.13, "HSE06-D3(BJ)": 2.5}, "band_edges_from_the_vacuum_eV": {"r²SCAN+rVV10": {"highest_filled": -4.99, "lowest_empty": -2.86}, "HSE06-D3(BJ)": {"highest_filled": -5.15, "lowest_empty": -2.65}}, "dipole_e_Å": -0.01}, {"state": "the arriving gas", "is": "an atom of H", "bonded_neighbours_Å": {"H89": "none"}, "loewdin_charges_e": {"H89": 0.0, "mean of all atoms": 0.0}, "moments_muB": {"molecule": 1.0, "H89": 1.0}}, {"state": "the path's start", "is": "no minimum, but the point from which DFT's free relaxation began, as the potential's search placed it", "energy_eV": -0.05, "lengths_Å": {"Ge49–H89": 3.29, "Ge49–Ge45": 2.46}}, {"state": "the path's end", "is": "a minimum", "energy_eV": -2.12, "lengths_Å": {"Ge49–H89": 1.52, "Ge49–Ge45": 4.44}, "stiff_vibrations_per_cm": [2127, 2150, 2159, 2161], "bonded_neighbours_Å": {"Ge45": "Ge28 2.44, Ge39 2.44, Ge37 2.44", "Ge49": "H89 1.52, H85 1.52, H87 1.52, H73 1.52", "H89": "Ge49 1.52"}, "loewdin_charges_e": {"Ge45": 0.01, "Ge49": 0.35, "H89": -0.04, "mean of all atoms": 0.03}, "moments_muB": {"cell": 1.0, "Ge45": 0.44}, "gap_eV": {"r²SCAN+rVV10": 0.74, "HSE06-D3(BJ)": 1.06}, "dipole_e_Å": 0.0}, {"state": "the surface after the step", "is": "a minimum", "bonded_neighbours_Å": {"Ge45": "Ge39 2.44, Ge37 2.44, Ge28 2.44"}, "loewdin_charges_e": {"Ge45": 0.01, "mean of all atoms": 0.03}, "moments_muB": {"cell": 1.0, "Ge45": 0.45}, "gap_eV": {"r²SCAN+rVV10": 0.74, "HSE06-D3(BJ)": 1.07}, "band_edges_from_the_vacuum_eV": {"r²SCAN+rVV10": {"highest_filled": -4.72, "lowest_empty": -3.98}, "HSE06-D3(BJ)": {"highest_filled": -4.87, "lowest_empty": -3.8}}, "dipole_e_Å": 0.0}, {"state": "the leaving gas", "is": "a molecule of GeH₄", "lengths_Å": {"Ge49–H89": 1.52}, "stiff_vibrations_per_cm": [2167, 2174, 2175, 2176], "bonded_neighbours_Å": {"Ge49": "H85 1.52, H87 1.52, H89 1.52, H73 1.52", "H89": "Ge49 1.52"}, "loewdin_charges_e": {"Ge49": 0.39, "H89": -0.04, "mean of all atoms": 0.04}, "homo_lumo_gap_eV": {"r²SCAN+rVV10": 8.47, "HSE06-D3(BJ)": 8.62}}]}, "structures": {"about": "Positions in Å of the reacting groups and the atoms that hold them, with the vacuum along +z. The minima and saddles are r²SCAN+rVV10's. The slab is periodic in its plane, so two bonded atoms may be printed a cell apart.", "the path's start": "Ge28 6.00 1.42 11.34; Ge37 3.99 -1.48 13.22; Ge39 8.01 -1.48 13.22; Ge45 6.00 -0.09 13.32; Ge49 5.99 0.10 15.77; H73 6.01 -1.39 16.08; H85 7.23 0.68 16.43; H87 4.71 0.64 16.41; H89 5.87 0.18 19.06", "the path's end": "Ge28 6.00 1.41 11.24; Ge37 4.00 -1.41 13.23; Ge39 8.01 -1.42 13.24; Ge45 6.01 -0.01 13.23; Ge49 6.05 0.00 17.68; H73 6.11 -0.21 16.17; H85 7.32 0.71 18.13; H87 4.84 0.86 18.01; H89 5.94 -1.34 18.38"}, "run_times": ["search for the lowest product with the learned potential PET-MAD and D3(BJ), 3 runs (86 to 89 atoms): 98 to 175 s each on 16 vCPUs (AMD EPYC, Intel Xeon).", "r²SCAN+rVV10 relaxation, with the learned potential PET-MAD choosing the steps, 10 runs (84 to 89 atoms): 54 to 1,677 s each on 16 vCPUs (AMD EPYC, Intel Xeon).", "r²SCAN+rVV10 single point, with a search for lower electronic states, 12 runs (84 to 89 atoms): 101 to 557 s each on 16 vCPUs (AMD EPYC, AMD EPYC 9755, Intel Xeon, Intel Xeon 6975P-C).", "r²SCAN+rVV10 relaxation of a molecule in the DFT code, with the learned potential PET-MAD choosing the steps, 4 runs (1 to 5 atoms): 10 to 36 s each on 8 vCPUs (AMD EPYC).", "r²SCAN+rVV10 single point of a molecule in the DFT code, with a search for lower electronic states, 4 runs (1 to 5 atoms): 17 to 39 s each on 8 vCPUs (AMD EPYC, AMD EPYC 9755).", "relaxations with the learned potential PET-MAD and D3(BJ) (88 atoms): 144 s on 8 vCPUs (AMD EPYC).", "search for the step's paths with the learned potential PET-MAD and D3(BJ) (89 atoms): 567 s on 16 vCPUs (AMD EPYC).", "starts for a second search with the learned potential PET-MAD and D3(BJ) (89 atoms): 119 s on 8 vCPUs (AMD EPYC).", "searches for saddles and their ends with a learned potential, and not DFT (89 atoms): 22 s on one shared H100.", "single points on a second search's paths with the learned potential PET-MAD and D3(BJ) (89 atoms): 56 s on 4 vCPUs (Intel Xeon).", "r²SCAN+rVV10 search for saddles and their ends in the DFT code, with the learned potential PET-MAD choosing the steps (89 atoms): 1,283 s on 16 vCPUs (AMD EPYC).", "first guesses at the step's saddles with the learned potential PET-MAD and D3(BJ) (89 atoms): 208 s on 16 vCPUs (AMD EPYC).", "relaxations with a learned potential, and not DFT (84 atoms): 7 s on one shared H100.", "checks of the proposed structures with the learned potential PET-MAD and D3(BJ) (89 atoms): 49 s on 8 vCPUs (AMD EPYC).", "rev-vdW-DF2 single point of a molecule in the DFT code, with a search for lower electronic states, 2 runs (1 to 5 atoms): 11 to 13 s each on 8 vCPUs (AMD EPYC).", "RPBE single point of a molecule in the DFT code, with a search for lower electronic states, 2 runs (1 to 5 atoms): 7 to 8 s each on 8 vCPUs (AMD EPYC).", "HSE06-D3(BJ) single point of a molecule in the DFT code, with a search for lower electronic states, 2 runs (1 to 5 atoms): 8 to 16 s each on 8 vCPUs (AMD EPYC).", "rev-vdW-DF2 single point, with a search for lower electronic states (88 atoms): 100 s on 16 vCPUs (AMD EPYC).", "RPBE single point, with a search for lower electronic states (88 atoms): 226 s on 16 vCPUs (Intel Xeon).", "HSE06-D3(BJ) single point, with a search for lower electronic states (88 atoms): 20 s on one H100.", "rev-vdW-DF2 single points on 2 structures in the DFT code, with a search for lower electronic states (89 atoms): 252 s on 16 vCPUs (AMD EPYC).", "RPBE single points on 2 structures in the DFT code, with a search for lower electronic states (89 atoms): 360 s on 16 vCPUs (AMD EPYC 9755).", "HSE06-D3(BJ) single points on 2 structures in the DFT code, with a search for lower electronic states (89 atoms): 50 s on one H100.", "r²SCAN+rVV10 force constants by finite differences in the DFT code, 3 runs (84 to 89 atoms): 773 to 3,437 s each on 16 vCPUs (AMD EPYC, Intel Xeon).", "r²SCAN+rVV10 force constants by finite differences in the DFT code, 2 runs (1 to 5 atoms): 29 to 58 s each on 8 vCPUs (AMD EPYC)."]}